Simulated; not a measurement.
{"material": "amorphous Al₀.₉La₀.₁O₁.₅ on InGaAs₂", "family": "amorphous insulators on silicon, germanium and other cubic channels", "design": {"channel": "InGaAs2", "host": "Al", "guest": "La", "share": 0.1, "nitrogen": 0}, "what": "one periodic stack of amorphous Al₀.₉La₀.₁O₁.₅ and InGaAs₂(001), with two interfaces", "formula": "Al59Ga24In24La7As40O111", "method": "A stack is periodic, with two abrupt interfaces on InGaAs₂(001), and has no native oxide, interlayer, hydrogen or fixed charge. Both of the channel's faces end in Ga and In. The insulator has just enough extra anions to take the electrons of the faces' cut bonds. The channel is an unstrained, ordered cell of eight atoms, and not a random alloy. The insulator was melted and quenched between the faces by the learned potential PET-MAD, with every mass set to 25 u, under restraints that keep the channel whole, its back bonds free of anions, the anions apart and the film unpolarised. Then r²SCAN relaxed it for up to about eight steps at one k-point, with the channel's inner planes held, and lined up the two sides by the potentials at their atoms. The insulator's edges are medians over 6 cells of the glass alone, which PET-MAD quenched and r²SCAN relaxed. They are from PBE0 with 1/ε∞ of exact exchange, in one snapshot of PET-MAD's zero-point and 300 K vibrations. The channel's edges are HSE06's at r²SCAN's lattice, with the valence edge raised as spin–orbit coupling raises r²SCAN's. The code is our DFT code, but for the channel's lattice and spin–orbit shift and the glass's ε∞, which are VASP's.", "check_against_measurements": {"summary": "This method failed its check, against internal photoemission from one group on 12 channels and photoemission from seven groups on silicon. Between channels, a change in the insulator's conduction edge over the channel's valence edge was 0.68 eV off (root mean square), where 0.5 was allowed and predicting no change gives 0.70. A change of insulator was 0.69 eV off for electrons, against 0.64, and 0.87 for holes, against 0.92. Without silica, both were about twice as far off as predicting no change. Against internal photoemission, the conduction edges of insulators other than silica lay 0.5 eV too low on silicon, on average, and 0.5 eV too high on germanium. Barriers for holes were 0.7 eV too high on average, and Al₂O₃'s and HfO₂'s on silicon 0.9 to 2.3 eV too high. Nine of the alloy channels weren't compared, SiGe among them. The channel's gap, which the barrier for electrons subtracts, is unchecked, as are the density, the permittivity and the bonds.", "properties": {}}, "caveats": ["The potential feels no long-range field, and it sets where the ions near the interface end up, and so the interface's dipole. Melting eight pairs again in r²SCAN moved their mean barriers by up to 0.7 eV, and the standard errors leave that out.", "A stack has a gap if r²SCAN gives it over 0.3 eV at its one k-point. The others are averaged in, and the mean is unsound if they are the majority.", "By our own rule, a cell is partly crystallised if its cations' strongest Bragg peak is over half a perfect crystal's. Glassy ones have 0.15 to 0.4 of it, and some lie between.", "The hybrid's gaps of these glasses can miss those of real films by about 2 eV either way. Silica's is 9.9 eV against a measured 8.9 (Afanas'ev and Stesmans, 2000)."], "against_photoemission": "This very pair wasn't compared. In the check's Al₂O₃ on InGaAs₂, the insulator's conduction edge over the channel's valence edge is 0.27 eV below one group's measured value, and the barrier for holes is 1.33 eV above what follows from that group's gap of the insulator. This design may miss by another amount.", "this_stack": {"electron_barrier_ev": 2.853, "hole_barrier_ev": 3.694, "r2scan_gap_at_one_k_point_ev": 1.36}, "mean_of_all_stacks": {"electron_barrier_ev": 2.907, "hole_barrier_ev": 3.636, "percent_with_a_gap": 100.0}, "partly_crystallised": false, "strongest_bragg_peak_of_the_cations": 0.15, "mean_atom_of_the_channel_faces": {"bonds_to_insulator_anions": 2.188, "bonds_to_insulator_cations": 0.312, "bonds_along_the_face": 0.0, "share_with_under_four_bonds": 0.0}, "largest_force_left_ev_angstrom": 0.353, "quench_ps": 13.8, "structure_from_learned_potential": {"lattice_angstrom": [[11.782, 0.0, 0.0], [0.0, 11.782, 0.0], [0.0, 0.0, 33.308]], "sites_fractional": [["Ga", 0.9899, 0.0137, 0.4324], ["In", 0.221, 0.2212, 0.4422], ["Ga", 0.9885, 0.5039, 0.4395], ["In", 0.2743, 0.7808, 0.4222], ["Ga", 0.4847, 0.9992, 0.4442], ["In", 0.7645, 0.2746, 0.4423], ["Ga", 0.487, 0.4953, 0.4492], ["In", 0.7872, 0.7817, 0.4411], ["As", 0.1129, 0.3762, 0.3997], ["As", 0.3842, 0.1324, 0.3992], ["As", 0.1064, 0.8835, 0.3918], ["As", 0.3998, 0.6222, 0.3958], ["As", 0.6044, 0.375, 0.4012], ["As", 0.8765, 0.1418, 0.3936], ["As", 0.6163, 0.8779, 0.4024], ["As", 0.8897, 0.6363, 0.395], ["Ga", 0.0032, 0.2565, 0.352], ["In", 0.2551, 0.0076, 0.3524], ["Ga", 0.0023, 0.752, 0.3498], ["In", 0.2521, 0.5015, 0.3547], ["Ga", 0.5006, 0.2524, 0.3538], ["In", 0.7449, 0.9995, 0.3541], ["Ga", 0.5085, 0.7531, 0.3536], ["In", 0.7453, 0.4991, 0.3555], ["As", 0.1151, 0.125, 0.3095], ["As", 0.385, 0.375, 0.3095], ["As", 0.1151, 0.625, 0.3095], ["As", 0.385, 0.875, 0.3095], ["As", 0.6151, 0.125, 0.3095], ["As", 0.885, 0.375, 0.3095], ["As", 0.6151, 0.625, 0.3095], ["As", 0.885, 0.875, 0.3095], ["Ga", 0.0, 0.0, 0.2653], ["In", 0.25, 0.25, 0.2653], ["Ga", 0.0, 0.5, 0.2653], ["In", 0.25, 0.75, 0.2653], ["Ga", 0.5, 0.0, 0.2653], ["In", 0.75, 0.25, 0.2653], ["Ga", 0.5, 0.5, 0.2653], ["In", 0.75, 0.75, 0.2653], ["As", 0.1151, 0.375, 0.2211], ["As", 0.385, 0.125, 0.2211], ["As", 0.1151, 0.875, 0.2211], ["As", 0.385, 0.625, 0.2211], ["As", 0.6151, 0.375, 0.2211], ["As", 0.885, 0.125, 0.2211], ["As", 0.6151, 0.875, 0.2211], ["As", 0.885, 0.625, 0.2211], ["Ga", 0.0, 0.25, 0.1769], ["In", 0.25, 0.0, 0.1769], ["Ga", 0.0, 0.75, 0.1769], ["In", 0.25, 0.5, 0.1769], ["Ga", 0.5, 0.25, 0.1769], ["In", 0.75, 0.0, 0.1769], ["Ga", 0.5, 0.75, 0.1769], ["In", 0.75, 0.5, 0.1769], ["As", 0.1151, 0.125, 0.1326], ["As", 0.385, 0.375, 0.1326], ["As", 0.1151, 0.625, 0.1326], ["As", 0.385, 0.875, 0.1326], ["As", 0.6151, 0.125, 0.1326], ["As", 0.885, 0.375, 0.1326], ["As", 0.6151, 0.625, 0.1326], ["As", 0.885, 0.875, 0.1326], ["Ga", 0.0055, 0.9987, 0.0901], ["In", 0.2433, 0.2497, 0.085], ["Ga", 0.005, 0.4994, 0.085], ["In", 0.246, 0.7567, 0.0856], ["Ga", 0.5048, 0.9964, 0.0885], ["In", 0.7605, 0.2398, 0.0891], ["Ga", 0.5021, 0.5017, 0.0896], ["In", 0.7563, 0.744, 0.0868], ["As", 0.1192, 0.3782, 0.0356], ["As", 0.3928, 0.1207, 0.0414], ["As", 0.1356, 0.9098, 0.0428], ["As", 0.3919, 0.6238, 0.0447], ["As", 0.6377, 0.3884, 0.0484], ["As", 0.9139, 0.138, 0.047], ["As", 0.6201, 0.8726, 0.0427], ["As", 0.9005, 0.6336, 0.0377], ["Ga", 0.0121, 0.2872, 0.9763], ["In", 0.3619, 0.9937, 0.9759], ["Ga", 0.0181, 0.7875, 0.002], ["In", 0.2794, 0.4916, 0.9945], ["Ga", 0.501, 0.2796, 0.0118], ["In", 0.7919, 0.988, 0.0148], ["Ga", 0.5205, 0.7299, 0.9992], ["In", 0.7564, 0.5088, 0.9946], ["O", 0.5732, 0.0867, 0.7844], ["O", 0.4872, 0.895, 0.7357], ["O", 0.4277, 0.3965, 0.9806], ["O", 0.7886, 0.4649, 0.5374], ["Al", 0.6253, 0.1224, 0.5236], ["O", 0.5819, 0.6087, 0.5566], ["O", 0.2568, 0.5852, 0.9408], ["O", 0.7068, 0.2605, 0.6521], ["O", 0.6116, 0.5381, 0.4798], ["La", 0.2245, 0.4444, 0.5188], ["O", 0.0918, 0.1028, 0.46], ["O", 0.9011, 0.8798, 0.9731], ["O", 0.736, 0.0426, 0.5482], ["Al", 0.9165, 0.0198, 0.8475], ["O", 0.9613, 0.1545, 0.9515], ["Al", 0.7385, 0.9043, 0.5668], ["Al", 0.9914, 0.6456, 0.7717], ["O", 0.9111, 0.4585, 0.6625], ["Al", 0.8271, 0.1358, 0.9261], ["Al", 0.6786, 0.0001, 0.8102], ["Al", 0.3719, 0.814, 0.4984], ["La", 0.1496, 0.1253, 0.814], ["O", 0.0505, 0.3869, 0.7286], ["Al", 0.1963, 0.7888, 0.8598], ["Al", 0.7554, 0.9175, 0.7172], ["Al", 0.4061, 0.4947, 0.7107], ["Al", 0.8183, 0.5766, 0.6485], ["Al", 0.4113, 0.0432, 0.6427], ["O", 0.3357, 0.4215, 0.8409], ["Al", 0.1257, 0.6931, 0.5009], ["Al", 0.2273, 0.8717, 0.6624], ["Al", 0.1742, 0.3107, 0.705], ["Al", 0.4878, 0.3474, 0.9345], ["O", 0.9059, 0.5152, 0.7739], ["O", 0.3341, 0.7782, 0.6794], ["O", 0.8895, 0.3874, 0.9677], ["Al", 0.0373, 0.8686, 0.7187], ["Al", 0.6553, 0.5057, 0.8775], ["Al", 0.643, 0.6479, 0.714], ["Al", 0.6728, 0.5027, 0.5723], ["Al", 0.6814, 0.2656, 0.5995], ["Al", 0.0825, 0.1491, 0.5134], ["O", 0.9817, 0.0345, 0.7943], ["O", 0.8137, 0.2538, 0.5754], ["Al", 0.7543, 0.4902, 0.7793], ["Al", 0.3446, 0.3934, 0.7891], ["Al", 0.6178, 0.8669, 0.6558], ["O", 0.9544, 0.6513, 0.8266], ["La", 0.5102, 0.8412, 0.89], ["O", 0.8723, 0.8536, 0.5534], ["O", 0.6067, 0.394, 0.5959], ["O", 0.369, 0.4409, 0.4774], ["O", 0.3267, 0.354, 0.7067], ["O", 0.6774, 0.1411, 0.8979], ["O", 0.0258, 0.7948, 0.5034], ["O", 0.9532, 0.056, 0.5206], ["Al", 0.2259, 0.2215, 0.9227], ["O", 0.6562, 0.2885, 0.823], ["Al", 0.25, 0.7624, 0.5776], ["La", 0.9378, 0.6721, 0.5657], ["Al", 0.81, 0.8768, 0.9292], ["Al", 0.4631, 0.0272, 0.7562], ["O", 0.9245, 0.6781, 0.6355], ["Al", 0.7343, 0.2165, 0.858], ["O", 0.0391, 0.415, 0.8252], ["O", 0.1646, 0.0604, 0.5433], ["Al", 0.6309, 0.1452, 0.6766], ["O", 0.3638, 0.2864, 0.915], ["Al", 0.2608, 0.6276, 0.7876], ["Al", 0.2414, 0.8898, 0.7754], ["O", 0.5587, 0.2354, 0.9609], ["O", 0.7867, 0.0926, 0.8319], ["O", 0.3505, 0.0869, 0.5958], ["O", 0.6742, 0.5998, 0.7614], ["O", 0.7128, 0.8477, 0.6145], ["O", 0.7377, 0.2024, 0.4982], ["O", 0.1906, 0.2624, 0.5018], ["Al", 0.5361, 0.2236, 0.8053], ["Al", 0.6721, 0.3661, 0.6977], ["Al", 0.7579, 0.5224, 0.4881], ["O", 0.7523, 0.604, 0.6004], ["Al", 0.9213, 0.4633, 0.7193], ["O", 0.1674, 0.9336, 0.7305], ["Al", 0.6369, 0.7196, 0.5926], ["O", 0.305, 0.7568, 0.7634], ["Al", 0.2638, 0.5341, 0.6227], ["Al", 0.609, 0.6875, 0.5117], ["O", 0.734, 0.0681, 0.9631], ["Al", 0.9009, 0.3629, 0.5547], ["Al", 0.9409, 0.9112, 0.5115], ["O", 0.9656, 0.2617, 0.5233], ["La", 0.1655, 0.4744, 0.8843], ["O", 0.1326, 0.7865, 0.9628], ["O", 0.36, 0.9092, 0.457], ["O", 0.6444, 0.804, 0.5461], ["O", 0.2588, 0.7198, 0.482], ["O", 0.3926, 0.8013, 0.97], ["Al", 0.9058, 0.9126, 0.7802], ["O", 0.9729, 0.615, 0.7139], ["O", 0.636, 0.6426, 0.9728], ["Al", 0.9331, 0.7608, 0.8621], ["O", 0.8354, 0.2768, 0.8933], ["O", 0.6861, 0.7909, 0.6984], ["Al", 0.8465, 0.1542, 0.5335], ["O", 0.9043, 0.9277, 0.7159], ["O", 0.4634, 0.3174, 0.7719], ["O", 0.5787, 0.1972, 0.5665], ["O", 0.0678, 0.5609, 0.4843], ["O", 0.8647, 0.9963, 0.9021], ["O", 0.6125, 0.6485, 0.883], ["O", 0.361, 0.5406, 0.6624], ["O", 0.1227, 0.565, 0.6399], ["Al", 0.7036, 0.6791, 0.9241], ["O", 0.6805, 0.0043, 0.6819], ["O", 0.2059, 0.2432, 0.8696], ["O", 0.5588, 0.4063, 0.8947], ["O", 0.2337, 0.0843, 0.9428], ["O", 0.0473, 0.0656, 0.8683], ["O", 0.537, 0.0613, 0.4895], ["O", 0.5005, 0.1654, 0.6489], ["Al", 0.0393, 0.4315, 0.6347], ["O", 0.4126, 0.1293, 0.72], ["O", 0.2102, 0.8793, 0.6085], ["O", 0.2335, 0.6549, 0.8381], ["O", 0.6701, 0.8311, 0.9332], ["O", 0.7665, 0.6741, 0.4942], ["O", 0.8833, 0.9222, 0.4612], ["O", 0.4933, 0.7414, 0.488], ["O", 0.6129, 0.2313, 0.7183], ["La", 0.416, 0.2791, 0.5995], ["O", 0.841, 0.7429, 0.904], ["O", 0.1378, 0.3387, 0.6536], ["O", 0.9632, 0.4904, 0.8895], ["O", 0.5525, 0.7174, 0.6353], ["Al", 0.9227, 0.5055, 0.8379], ["O", 0.2857, 0.0082, 0.6708], ["O", 0.0625, 0.8031, 0.8819], ["O", 0.3523, 0.5266, 0.7623], ["O", 0.2132, 0.3315, 0.7792], ["O", 0.3193, 0.8619, 0.545], ["O", 0.765, 0.4885, 0.835], ["O", 0.7815, 0.4001, 0.7328], ["O", 0.1501, 0.6717, 0.5536], ["O", 0.2891, 0.4319, 0.5856], ["La", 0.0695, 0.9733, 0.9298], ["Al", 0.2658, 0.7365, 0.9456], ["O", 0.128, 0.5754, 0.7714], ["O", 0.4924, 0.0085, 0.9349], ["O", 0.7055, 0.5491, 0.6798], ["O", 0.5967, 0.9162, 0.8407], ["O", 0.2934, 0.8072, 0.8992], ["Al", 0.8643, 0.4123, 0.9169], ["O", 0.9909, 0.4457, 0.5837], ["O", 0.0967, 0.7976, 0.6762], ["Al", 0.4119, 0.7752, 0.7259], ["O", 0.1651, 0.1722, 0.7219], ["Al", 0.2643, 0.0687, 0.72], ["O", 0.5287, 0.4127, 0.7004], ["Al", 0.2593, 0.9906, 0.5717], ["Al", 0.6021, 0.1047, 0.9404], ["Al", 0.4614, 0.2756, 0.7202], ["O", 0.7527, 0.5164, 0.9215], ["Al", 0.0377, 0.6611, 0.6691], ["O", 0.1998, 0.8975, 0.8238], ["Al", 0.3507, 0.2862, 0.8625], ["O", 0.7545, 0.9339, 0.7695], ["O", 0.3171, 0.0187, 0.7712], ["Al", 0.4179, 0.6793, 0.6513], ["O", 0.4943, 0.9279, 0.6395], ["O", 0.8837, 0.8752, 0.8323], ["Al", 0.098, 0.4242, 0.7778], ["O", 0.1358, 0.3275, 0.9419], ["O", 0.0015, 0.7954, 0.7638], ["O", 0.4871, 0.651, 0.71], ["O", 0.3265, 0.6675, 0.6062], ["O", 0.8482, 0.4392, 0.458], ["O", 0.42, 0.1893, 0.8347]]}, "structure_after_r2scan": {"lattice_angstrom": [[11.782, 0.0, 0.0], [0.0, 11.782, 0.0], [0.0, 0.0, 33.308]], "sites_fractional": [["Ga", 0.9812, 0.004, 0.4368], ["In", 0.2094, 0.2105, 0.4463], ["Ga", 0.9793, 0.4932, 0.4405], ["In", 0.2662, 0.7739, 0.4247], ["Ga", 0.4741, 0.9913, 0.447], ["In", 0.7578, 0.263, 0.446], ["Ga", 0.4793, 0.4872, 0.4494], ["In", 0.7793, 0.7733, 0.4444], ["As", 0.1073, 0.368, 0.4013], ["As", 0.3771, 0.1291, 0.402], ["As", 0.0997, 0.8788, 0.3941], ["As", 0.3947, 0.6192, 0.3969], ["As", 0.6015, 0.3675, 0.4026], ["As", 0.8729, 0.1349, 0.3962], ["As", 0.6104, 0.8726, 0.4045], ["As", 0.8842, 0.6317, 0.3966], ["Ga", 0.9983, 0.2509, 0.3528], ["In", 0.2505, 0.0034, 0.3538], ["Ga", 0.998, 0.748, 0.3506], ["In", 0.2472, 0.4963, 0.3556], ["Ga", 0.4958, 0.2476, 0.3544], ["In", 0.7407, 0.9947, 0.3552], ["Ga", 0.5047, 0.7498, 0.354], ["In", 0.7415, 0.4945, 0.3562], ["As", 0.1151, 0.125, 0.3095], ["As", 0.385, 0.375, 0.3095], ["As", 0.1151, 0.625, 0.3095], ["As", 0.385, 0.875, 0.3095], ["As", 0.6151, 0.125, 0.3095], ["As", 0.885, 0.375, 0.3095], ["As", 0.6151, 0.625, 0.3095], ["As", 0.885, 0.875, 0.3095], ["Ga", 0.0, 0.0, 0.2653], ["In", 0.25, 0.25, 0.2653], ["Ga", 0.0, 0.5, 0.2653], ["In", 0.25, 0.75, 0.2653], ["Ga", 0.5, 0.0, 0.2653], ["In", 0.75, 0.25, 0.2653], ["Ga", 0.5, 0.5, 0.2653], ["In", 0.75, 0.75, 0.2653], ["As", 0.1151, 0.375, 0.2211], ["As", 0.385, 0.125, 0.2211], ["As", 0.1151, 0.875, 0.2211], ["As", 0.385, 0.625, 0.2211], ["As", 0.6151, 0.375, 0.2211], ["As", 0.885, 0.125, 0.2211], ["As", 0.6151, 0.875, 0.2211], ["As", 0.885, 0.625, 0.2211], ["Ga", 0.0, 0.25, 0.1769], ["In", 0.25, 0.0, 0.1769], ["Ga", 0.0, 0.75, 0.1769], ["In", 0.25, 0.5, 0.1769], ["Ga", 0.5, 0.25, 0.1769], ["In", 0.75, 0.0, 0.1769], ["Ga", 0.5, 0.75, 0.1769], ["In", 0.75, 0.5, 0.1769], ["As", 0.1151, 0.125, 0.1326], ["As", 0.385, 0.375, 0.1326], ["As", 0.1151, 0.625, 0.1326], ["As", 0.385, 0.875, 0.1326], ["As", 0.6151, 0.125, 0.1326], ["As", 0.885, 0.375, 0.1326], ["As", 0.6151, 0.625, 0.1326], ["As", 0.885, 0.875, 0.1326], ["Ga", 0.0052, 0.0011, 0.0895], ["In", 0.2416, 0.25, 0.0848], ["Ga", 0.0041, 0.4971, 0.0834], ["In", 0.2448, 0.7554, 0.0865], ["Ga", 0.5028, 0.9974, 0.0892], ["In", 0.7613, 0.2395, 0.0886], ["Ga", 0.5024, 0.4999, 0.09], ["In", 0.754, 0.7442, 0.0866], ["As", 0.1103, 0.3658, 0.0336], ["As", 0.3834, 0.1151, 0.0439], ["As", 0.1331, 0.9036, 0.0429], ["As", 0.3851, 0.6182, 0.0468], ["As", 0.6325, 0.384, 0.0488], ["As", 0.9121, 0.1364, 0.0454], ["As", 0.612, 0.8704, 0.0442], ["As", 0.8938, 0.6295, 0.0375], ["Ga", 0.0015, 0.2708, 0.9693], ["In", 0.3296, 0.9764, 0.9816], ["Ga", 0.0039, 0.7868, 0.002], ["In", 0.2727, 0.484, 0.9977], ["Ga", 0.4907, 0.2731, 0.0151], ["In", 0.7836, 0.987, 0.0158], ["Ga", 0.5078, 0.7273, 0.0013], ["In", 0.7481, 0.5025, 0.9948], ["O", 0.5427, 0.0652, 0.7816], ["O", 0.4533, 0.8663, 0.7422], ["O", 0.4167, 0.3858, 0.9824], ["O", 0.7692, 0.4526, 0.5392], ["Al", 0.6139, 0.107, 0.5271], ["O", 0.5586, 0.5951, 0.5583], ["O", 0.2371, 0.5715, 0.9443], ["O", 0.677, 0.2442, 0.6568], ["O", 0.6003, 0.5301, 0.4821], ["La", 0.2188, 0.4379, 0.5191], ["O", 0.081, 0.0925, 0.4656], ["O", 0.8852, 0.8766, 0.9742], ["O", 0.7238, 0.0267, 0.5518], ["Al", 0.8749, 0.016, 0.8463], ["O", 0.9325, 0.143, 0.9486], ["Al", 0.7211, 0.8887, 0.5714], ["Al", 0.9544, 0.6224, 0.7747], ["O", 0.8823, 0.4409, 0.6641], ["Al", 0.7962, 0.131, 0.9228], ["Al", 0.6406, 0.9823, 0.8113], ["Al", 0.3582, 0.8076, 0.5013], ["La", 0.1115, 0.1153, 0.8109], ["O", 0.0193, 0.3655, 0.7303], ["Al", 0.1697, 0.763, 0.8623], ["Al", 0.7243, 0.8949, 0.7207], ["Al", 0.3721, 0.4684, 0.7125], ["Al", 0.7885, 0.5576, 0.651], ["Al", 0.3764, 0.0342, 0.6582], ["O", 0.3227, 0.3803, 0.8411], ["Al", 0.1105, 0.6814, 0.5029], ["Al", 0.198, 0.8412, 0.6629], ["Al", 0.1372, 0.2871, 0.7061], ["Al", 0.4772, 0.3315, 0.937], ["O", 0.8796, 0.4808, 0.7794], ["O", 0.3052, 0.7528, 0.6824], ["O", 0.8805, 0.374, 0.9674], ["Al", 0.0058, 0.8447, 0.723], ["Al", 0.6387, 0.5004, 0.8826], ["Al", 0.615, 0.62, 0.7195], ["Al", 0.6501, 0.4883, 0.5731], ["Al", 0.6629, 0.2506, 0.6033], ["Al", 0.0716, 0.1383, 0.5187], ["O", 0.9384, 0.0218, 0.7948], ["O", 0.7962, 0.2404, 0.5793], ["Al", 0.7218, 0.438, 0.7852], ["Al", 0.3095, 0.363, 0.7892], ["Al", 0.5855, 0.8469, 0.66], ["O", 0.922, 0.6349, 0.8294], ["La", 0.4796, 0.8322, 0.8938], ["O", 0.8568, 0.8395, 0.5598], ["O", 0.5897, 0.3782, 0.5977], ["O", 0.3645, 0.4289, 0.4784], ["O", 0.2898, 0.3288, 0.7071], ["O", 0.6466, 0.1329, 0.9015], ["O", 0.009, 0.7801, 0.5101], ["O", 0.9451, 0.0412, 0.5281], ["Al", 0.2287, 0.1879, 0.9165], ["O", 0.6657, 0.3013, 0.805], ["Al", 0.2341, 0.7427, 0.5786], ["La", 0.9191, 0.6548, 0.5688], ["Al", 0.7804, 0.8794, 0.9322], ["Al", 0.4292, 0.0026, 0.7569], ["O", 0.8971, 0.6586, 0.6393], ["Al", 0.6676, 0.2155, 0.8572], ["O", 0.0168, 0.3949, 0.8304], ["O", 0.1596, 0.0561, 0.5491], ["Al", 0.6062, 0.1296, 0.6826], ["O", 0.3602, 0.2655, 0.9145], ["Al", 0.2278, 0.603, 0.7891], ["Al", 0.2148, 0.8684, 0.7803], ["O", 0.5479, 0.2231, 0.9657], ["O", 0.7368, 0.085, 0.8331], ["O", 0.326, 0.066, 0.6075], ["O", 0.6473, 0.5548, 0.7646], ["O", 0.6815, 0.8363, 0.6187], ["O", 0.7266, 0.1866, 0.5018], ["O", 0.1782, 0.2542, 0.506], ["Al", 0.547, 0.218, 0.7883], ["Al", 0.6429, 0.3561, 0.6989], ["Al", 0.7469, 0.5132, 0.4895], ["O", 0.7252, 0.5895, 0.6033], ["Al", 0.8892, 0.4389, 0.721], ["O", 0.1272, 0.9158, 0.7398], ["Al", 0.6119, 0.7048, 0.5951], ["O", 0.2722, 0.7331, 0.7664], ["Al", 0.237, 0.5146, 0.6246], ["Al", 0.5936, 0.6744, 0.5135], ["O", 0.7155, 0.0466, 0.9628], ["Al", 0.88, 0.3496, 0.5565], ["Al", 0.9255, 0.898, 0.5174], ["O", 0.9505, 0.2472, 0.5273], ["La", 0.1485, 0.4567, 0.8852], ["O", 0.1175, 0.7819, 0.964], ["O", 0.3482, 0.903, 0.4601], ["O", 0.6305, 0.7878, 0.5492], ["O", 0.2431, 0.7152, 0.4847], ["O", 0.3725, 0.7873, 0.9728], ["Al", 0.8722, 0.8925, 0.7825], ["O", 0.9364, 0.5922, 0.7178], ["O", 0.6249, 0.6395, 0.9781], ["Al", 0.9033, 0.7481, 0.8643], ["O", 0.7951, 0.2712, 0.8929], ["O", 0.6548, 0.7673, 0.7028], ["Al", 0.8345, 0.1384, 0.5379], ["O", 0.873, 0.9046, 0.7201], ["O", 0.4155, 0.2721, 0.7702], ["O", 0.5635, 0.1747, 0.5715], ["O", 0.0571, 0.5496, 0.4854], ["O", 0.8346, 0.9894, 0.9009], ["O", 0.5876, 0.6392, 0.8896], ["O", 0.3304, 0.5201, 0.6654], ["O", 0.0965, 0.5427, 0.6441], ["Al", 0.6819, 0.6777, 0.9285], ["O", 0.6535, 0.9885, 0.6874], ["O", 0.2479, 0.1661, 0.8633], ["O", 0.552, 0.3897, 0.8977], ["O", 0.2112, 0.0623, 0.9441], ["O", 0.0077, 0.0694, 0.8663], ["O", 0.5208, 0.0474, 0.4943], ["O", 0.4665, 0.1677, 0.6587], ["Al", 0.0101, 0.4114, 0.6365], ["O", 0.3748, 0.0917, 0.7162], ["O", 0.1839, 0.8547, 0.6099], ["O", 0.2048, 0.627, 0.8406], ["O", 0.6423, 0.8267, 0.9376], ["O", 0.7561, 0.6638, 0.4972], ["O", 0.8744, 0.9132, 0.4664], ["O", 0.4781, 0.7329, 0.491], ["O", 0.5824, 0.2135, 0.7258], ["La", 0.3908, 0.2508, 0.5988], ["O", 0.814, 0.7411, 0.9079], ["O", 0.0989, 0.3104, 0.6554], ["O", 0.9459, 0.4787, 0.893], ["O", 0.5223, 0.7057, 0.6372], ["Al", 0.8984, 0.4882, 0.8413], ["O", 0.2381, 0.9788, 0.6754], ["O", 0.0359, 0.783, 0.8841], ["O", 0.3184, 0.4993, 0.764], ["O", 0.1735, 0.3119, 0.7826], ["O", 0.3068, 0.8487, 0.5495], ["O", 0.7434, 0.4764, 0.8431], ["O", 0.7572, 0.3724, 0.7325], ["O", 0.1379, 0.6489, 0.5547], ["O", 0.2669, 0.4115, 0.5882], ["La", 0.0417, 0.9666, 0.9245], ["Al", 0.2465, 0.7225, 0.9477], ["O", 0.0933, 0.5551, 0.7741], ["O", 0.4633, 0.9987, 0.9414], ["O", 0.6735, 0.5247, 0.6821], ["O", 0.5567, 0.9019, 0.8419], ["O", 0.2719, 0.7826, 0.9001], ["Al", 0.8411, 0.4, 0.9173], ["O", 0.9646, 0.4357, 0.5861], ["O", 0.07, 0.7731, 0.6815], ["Al", 0.3808, 0.7484, 0.7292], ["O", 0.1318, 0.1517, 0.727], ["Al", 0.2192, 0.0385, 0.7238], ["O", 0.4947, 0.3877, 0.7026], ["Al", 0.2426, 0.9736, 0.5781], ["Al", 0.5789, 0.0886, 0.9444], ["Al", 0.4234, 0.2465, 0.7148], ["O", 0.7357, 0.5101, 0.9272], ["Al", 0.0078, 0.637, 0.6733], ["O", 0.1741, 0.8745, 0.8284], ["Al", 0.3773, 0.2523, 0.861], ["O", 0.7204, 0.9093, 0.7732], ["O", 0.2862, 0.0012, 0.7746], ["Al", 0.3925, 0.656, 0.6545], ["O", 0.4627, 0.9205, 0.6527], ["O", 0.8534, 0.8637, 0.8354], ["Al", 0.0578, 0.4054, 0.7803], ["O", 0.1258, 0.2921, 0.9319], ["O", 0.9658, 0.772, 0.7677], ["O", 0.4594, 0.6265, 0.7132], ["O", 0.3033, 0.6472, 0.6092], ["O", 0.8403, 0.4291, 0.461], ["O", 0.5099, 0.2075, 0.8424]]}, "definitions": "The barrier for holes is the channel's valence edge less the insulator's, and that for electrons is the insulator's conduction edge less the channel's. By our own rule, the glass's valence edge passes over one filled level for every 20 anions, which in oxides usually puts it 0.2 to 0.7 eV under the highest, and with nitrogen can put it further. Its conduction edge passes over up to as many empty levels that are spread over fewer than ten atoms.", "run_times": ["r²SCAN and HSE06 on the channel's crystal in our DFT code (8 atoms): 279 s on 16 vCPUs (AMD EPYC).", "melt, quench and vibrations of the glass with PET-MAD, 6 runs (120 atoms): 2,777 to 2,895 s each on 4 vCPUs (AMD EPYC).", "r²SCAN relaxation of the glass in our DFT code, 6 runs (120 atoms): 106 to 367 s each on 16 vCPUs (AMD EPYC, Intel Xeon).", "levels of the glass in our DFT code, once with HSE06 and twice with dielectric-dependent PBE0, 6 runs (120 atoms): 172 to 497 s each on 16 vCPUs (AMD EPYC, Intel Xeon).", "melt and quench of the insulator on the channel with PET-MAD, 10 runs (265 atoms): 664 to 1,689 s each on 16 vCPUs (AMD EPYC, Intel Xeon).", "r²SCAN relaxation of the stack in our DFT code, 10 runs (265 atoms): 257 to 719 s each on 16 vCPUs (AMD EPYC, Intel Xeon)."]}